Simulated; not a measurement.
{"formula": "RbV3Sb5", "space_group": "P6/mmm", "property": "relaxed structure and formation energy", "method": {"name": "r²SCAN+rVV10", "program": "dft", "known_error": "On compounds with a large volume per atom in our tests, it missed measured formation enthalpies by 0.06 eV per atom and volumes by 1.7% on average. Its competing phases and elements may have used any of our builds. Put on one zero, their energies agreed within 0.13 meV per atom in nine of ten, but about one magnetic run in fifty ended in another state."}, "notes": ["A learned potential took the relaxation's first steps, and DFT finished it. No distortion of lower symmetry was looked for, except any that an order of spins or orbitals brings, so the crystal may be unstable against one.", "The values with spin–orbit coupling rest on a further run, with no atom moved and the spins started along c. All the others leave it out.", "The hull is built from a list of measured and predicted phases of these elements, in the same method. Most of those were relaxed by a learned potential and then loosely by DFT, which in a few left the potential's cell as it was.", "In our tests the cohesive energies of 22 transition metals missed by 0.4 eV per atom on average, and a compound carries its elements' errors in proportion.", "The states at the Fermi level are averaged over about 0.1 eV.", "A label such as Sb1 counts that element's sites, in the structure's order.", "The formation energy is relative to bcc Rb, bcc V and rhombohedral Sb.", "Our list of phases has no other structure of this formula, so none was compared.", "A non-collinear magnetic order, of which none was calculated, may be lower.", "r²SCAN+rVV10 can give a metal moments that are too large, or that the real one lacks, and can choose the wrong order."], "caution": "Some of these results are doubtful; see the notes after them.", "values": {"formation_energy_eV_per_atom": -0.32, "energy_above_hull_meV_per_atom": 6, "cohesive_energy_eV_per_atom": 3.61, "band_gap_eV": 0.0, "states_at_fermi_level_per_eV_per_atom": 0.33, "unenhanced_sommerfeld_coefficient_mJ_per_K2_per_mol_of_atoms": 0.77, "density_g_per_cm3": 5.93, "volume_Å3_per_atom": 26.35, "magnetic_order": "ferrimagnetic", "kind_of_order_is_decided_in_this_method": false, "net_moment_μB_per_formula_unit": 0.48, "formation_energy_with_spin_orbit_eV_per_atom": -0.32, "band_gap_with_spin_orbit_eV": 0.0, "states_at_fermi_level_with_spin_orbit_per_eV_per_atom": 0.36, "dimensions_of_bonding": 3, "is_polar": false, "nearest_neighbours_Å": {"V–Sb": 2.73, "V–V": 2.73, "Rb–Sb": 3.91}, "neighbours": {"Rb": "12 Sb at 3.91 Å [2 more Sb at 4.60 Å]", "V": "4 V at 2.73 Å and 6 Sb (2 at 2.73 and 4 at 2.77 Å)", "Sb1": "6 V at 2.73 Å", "Sb2": "3 V at 2.77 Å, 3 Sb at 3.15 Å and 3 Rb at 3.91 Å [3 more Sb at 3.89 Å]"}, "lowest_mixture_of_other_formulas": [{"formula": "V3Sb4", "space_group": "C2/m", "share_of_atoms": 0.778, "formation_energy_eV_per_atom": -0.257, "structure_is_from": "Alexandria"}, {"formula": "RbSb", "space_group": "P2_1/c", "share_of_atoms": 0.222, "formation_energy_eV_per_atom": -0.569, "structure_is_from": "the Materials Project"}], "energy_above_that_mixture_meV_per_atom": 6}, "measured": ["Measured: band gap 0 eV (a metal, no gap)."], "structure": {"cell": {"a": 5.456, "c": 9.201}, "sites": [["Rb", "1a", 0, 0, 0], ["V", "3g", 0.5, 0, 0.5], ["Sb", "1b", 0, 0, 0.5], ["Sb", "4h", "1/3", "2/3", 0.2519]], "relaxed_in": "r²SCAN+rVV10", "before_relaxation": {"source": "a calculated one from the Open Quantum Materials Database", "space_group": "P6/mmm", "cell": {"a": 5.478, "c": 9.466}, "sites": [["Rb", "1a", 0, 0, 0], ["V", "3g", 0.5, 0, 0.5], ["Sb", "1b", 0, 0, 0.5], ["Sb", "4h", "1/3", "2/3", 0.2598]]}}, "notes_on_the_results": {"notes": ["The relaxed crystal is itself among the listed phases, one from OQMD.", "The magnetic order is undecided, since most of the net moment is that of V spins, alone or in chains or layers, on which the other spins' couplings largely cancel, and no order was obtained that differs only in that these alternate.", "In its magnetic order, a distortion strains the crystal by up to 0.5% and shifts atoms by up to 0.01 Å, which is averaged out in the structure that is given."]}, "run_times": {"relaxation_and_ground_state": ["The learned potential PET-OMat, first guess at the structure, which DFT may not use (9 atoms): 9 s on 4 vCPUs (AMD EPYC).", "r²SCAN+rVV10 single point, 4 runs (9 atoms): from 6 s (196 k-points, light settings) to 11 s (192 k-points, spin-polarised, light settings) on 4 vCPUs (AMD EPYC), summing to 36 s.", "r²SCAN+rVV10 single point, 8 runs (spin-polarised): from 5 s (9 atoms, 196 k-points, light settings) to 14 s (18 atoms, 96 k-points, light settings) on 16 vCPUs (AMD EPYC), summing to 66 s.", "r²SCAN+rVV10 relaxation, 3 runs (9 atoms, 196 k-points, spin-polarised): from 7 s (4 steps) to 11 s (5 steps) on 16 vCPUs (AMD EPYC), summing to 26 s.", "r²SCAN+rVV10 single point (9 atoms, 75 k-points, spin-polarised): 59 s on 4 vCPUs (AMD EPYC).", "r²SCAN+rVV10 single point with band energies (9 atoms, 360 k-points, bands at 154 k-points, spin-polarised): 20 s on 16 vCPUs (AMD EPYC).", "r²SCAN+rVV10 single point with density of states (9 atoms, 108 k-points, 864-point k-mesh for the density of states, spin-polarised): 10 s on 16 vCPUs (AMD EPYC).", "r²SCAN+rVV10+SOC single point with density of states (9 atoms, 108 k-points, 864-point k-mesh for the density of states): 30 s on 16 vCPUs (AMD EPYC).", "Together these used 47 vCPU-minutes."]}}